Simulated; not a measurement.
{"formula": "NbPdPtAl", "space_group": "P4mm", "property": "electric field gradients and quadrupole couplings", "method": {"name": "r²SCAN", "program": "our DFT code", "known_error": "These runs use's own PAW data, which differ from the ground state's."}, "notes": ["The gradients are for atoms at rest. Vzz is the tensor's principal value of largest size. A coupling is the size of eQVzz/h, for the isotope's tabulated quadrupole moment Q (Stone, IAEA, INDC(NDS)-0833, 2021).", "Spin–orbit coupling is left out, which can move the gradients at and beside Pt. In our tests it moved some heavy elements' by next to nothing, and Bi's in Bi₂Se₃ by over half.", "We haven't compared a gradient at Pt with measurement, so the known error doesn't cover it."], "caution": "Some of these results are doubtful; see the notes after them.", "structure": {"cell": {"a": 2.871, "c": 7.351}, "sites": [["Nb", "1a", 0, 0, 0], ["Pd", "1b", 0.5, 0.5, 0.2814], ["Pt", "1b", 0.5, 0.5, 0.7208], ["Al", "1a", 0, 0, 0.4976]], "relaxed_in": "r²SCAN", "starting_structure": "a calculated one from the Alexandria database"}, "values": {"sites": {"Nb": {"Vzz_1e21_V_per_m2": -1.35, "asymmetry": 0.0, "isotope": "93Nb", "quadrupole_coupling_size_MHz": 10.5, "highest_NQR_line_MHz": 1.74}, "Pd": {"Vzz_1e21_V_per_m2": 2.46, "asymmetry": 0.0, "isotope": "105Pd", "quadrupole_coupling_size_MHz": 39.3, "highest_NQR_line_MHz": 11.8}, "Pt": {"Vzz_1e21_V_per_m2": -0.59, "asymmetry": 0.0, "Vzz_axis": "along c"}, "Al": {"Vzz_1e21_V_per_m2": -0.16, "asymmetry": 0.0, "isotope": "27Al", "quadrupole_coupling_size_MHz": 0.559, "highest_NQR_line_MHz": 0.168}}}, "ground_state": {"method": "r²SCAN", "program": "our DFT code", "energy_above_hull_meV_per_atom": 65, "magnetic_order": "none"}, "notes_on_the_results": {"notes": ["At Pt, a coarser mesh of k-points changes the gradient by 13%.", "By Löwdin's projections in our DFT code, Pt's d orbitals hold 8.97 electrons, and dxy + dx²−y² − (dxz + dyz)/2 − dz² is +0.01, with z along the axis of Vzz. These counts move charge from anions to cations, so they compare only between sites with like neighbours, and to about 0.03 electron. A positive imbalance makes Vzz more positive, but uneven p orbitals, which aren't counted, often outweigh it.", "The gradient at Pd and Pt is what is left of large parts that cancel. In our repeats of gradients over 0.3 × 10²¹ V/m² that passed our other checks, our DFT code's and VASP's sizes differed by over a quarter at 3 of 36 sites of Pd.", "At Nb, Pd and Al, a coarser mesh of k-points may change the gradient by up to a quarter, or by 0.04 × 10²¹ V/m² where it is small."]}, "run_times": {"this_property": ["Our DFT code, r²SCAN single point with electric field gradients (4 atoms, 16,820 k-points): 2.0 min on 4 vCPUs (Intel Xeon).", "Our DFT code, r²SCAN single point with electric field gradients on a coarser k-mesh as a check (4 atoms, 6,272 k-points): 67 s on 4 vCPUs (Intel Xeon).", "Our DFT code, r²SCAN single point (4 atoms, 3,468 k-points): 25 s on 4 vCPUs (AMD EPYC).", "Together these used 14 vCPU-minutes."]}}